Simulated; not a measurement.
{"formula": "Sr4Ca4CuCo7O24", "space_group": "Cm", "property": "Bader charges", "method": {"name": "r²SCAN+U (U = 2.3 eV on Co), with Bader's analysis of the density", "program": "our DFT code", "known_error": "In our tests on over 100 crystals, our DFT code's and VASP's mean charges of an element differed by 0.01 e in the median, and by about 0.3 e at most, in perchlorates, where our DFT code's match a calculation with all the electrons."}, "notes": ["Sites are numbered by element in the order of the structure's list, and are given only where an element's atoms differ by 0.05 e or more.", "A Bader charge is not an oxidation state: in a salt it's usually smaller, and in an alloy it also counts how the atoms share the space.", "Our own script averages the atoms' charges, and gives any maximum of the density on a bond between two like atoms of a non-metal or metalloid to those atoms.", "Electrons between the atoms, as in an electride, count as an atom's unless the density has a maximum there.", "The remaining notes are on the crystal's structure and ground state.", "r²SCAN binds monovalent Cu in oxides too weakly against divalent Cu and the metal, by about 0.1 eV for each Cu atom in our test against measurement. So it makes Cu₂O unstable against CuO and Cu, though the real one is stable.", "r²SCAN+U can choose the wrong magnetic order, or give one to a crystal that really has none."], "caution": "The crystal's structure or ground state is in some doubt; see the notes after the results.", "structure": {"cell": {"a": 10.796, "b": 10.694, "c": 7.562, "beta": 90.36}, "sites": [["Sr", "2a", 0, 0, 0], ["Sr", "2a", 0.4982, 0, 0.5036], ["Sr", "4b", 0.2509, 0.2475, 0.502], ["Ca", "2a", -0.0033, 0, 0.4999], ["Ca", "2a", 0.498, 0, 0.0014], ["Ca", "4b", 0.2459, 0.2446, 0.0022], ["Cu", "2a", 0.2488, 0, 0.2509], ["Co", "2a", 0.2494, 0, 0.7539], ["Co", "2a", 0.7499, 0, 0.7531], ["Co", "2a", 0.7488, 0, 0.2472], ["Co", "4b", 0.4989, 0.25, 0.7542], ["Co", "4b", 0.4984, 0.2504, 0.2496], ["O", "2a", 0.2197, 0, 0.5092], ["O", "2a", 0.2771, 0, 0.9969], ["O", "2a", 0.7697, 0, 0.9852], ["O", "2a", 0.729, 0, 0.5182], ["O", "4b", 0.1172, 0.3707, 0.7855], ["O", "4b", 0.1225, 0.1322, 0.2245], ["O", "4b", 0.1292, 0.1289, 0.7859], ["O", "4b", 0.1291, 0.3769, 0.2155], ["O", "4b", 0.374, 0.38, 0.2795], ["O", "4b", 0.3744, 0.1245, 0.7283], ["O", "4b", 0.3801, 0.1278, 0.2696], ["O", "4b", 0.3857, 0.3748, 0.7239], ["O", "4b", 0.5229, 0.2505, 0.5026], ["O", "4b", 0.464, 0.2501, 1.0001]], "relaxed_in": "r²SCAN+U (U = 2.3 eV on Co)", "starting_structure": "a calculated one from the Materials Project"}, "values": {"mean_charges_e": {"Sr": 1.62, "Ca": 1.63, "Cu": 1.39, "Co": 1.76, "O": -1.11}, "charges_of_unlike_sites_e": {"O1": -1.12, "O2": -1.09, "O3": -1.07, "O4": -1.11, "O5": -1.12, "O6": -1.12, "O7": -1.12, "O8": -1.13, "O9": -1.12, "O10": -1.11, "O11": -1.1, "O12": -1.11, "O13": -1.13, "O14": -1.1}, "mean_basin_volumes_Å3": {"Sr": 14.6, "Ca": 11.5, "Cu": 7.5, "Co": 6.7, "O": 11.6}}, "ground_state": {"method": "r²SCAN+U", "program": "our DFT code", "energy_above_hull_meV_per_atom": 117, "magnetic_order": "ferrimagnetic"}, "notes_on_the_results": {"notes": ["The remaining notes are on the crystal's structure and ground state.", "The crystal comes out as a metal with its U, which suits insulators: a U favours moments, and an order of charges or orbitals that would open a gap can be missed."]}, "run_times": {"this_property": ["Our DFT code, r²SCAN+U single point with Bader charges (40 atoms, 240 k-points, spin-polarised): 17 min on 16 vCPUs (Intel Xeon)."]}}